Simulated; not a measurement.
{"material": "amorphous Ge₃₅As₃₃Te₃₂", "nominal_atomic_percent": {"As": 33.0, "Ge": 35.0, "Te": 32.0}, "how_its_cells_were_made": "A learned potential (a NEP) cooled 6 melts of about 100 atoms (starting temperature 1200 K) at 0.7 K/ps, under 0.3 GPa, and another, PET-MAD, annealed them. VASP, in r²SCAN+rVV10 without spin, then relaxed each glass's atoms and volume at 0 K. The melts were cooled under a load, which was chosen to bring six trial glasses near their measured densities. So fast a quench leaves more disorder than a real glass has, and the composition may really crystallise or unmix.", "cell": "Number 6 of 6. One cell's values scatter about the glass's.", "atoms_in_the_cell": {"As": 34, "Ge": 36, "Te": 33}, "structure": {"method": "A learned potential's quench, last relaxed in r²SCAN+rVV10 by our DFT code.", "cubic_cell_side_angstrom": 14.38, "positions_angstrom": {"As": [[2.25, 0.87, 8.58], [2.55, 2.23, 1.93], [7.46, 6.4, 5.7], [14.31, 12.09, 9.94], [4.45, 11.37, 4.58], [7.61, 9.45, 8.26], [13.64, 4.24, 5.03], [1.16, 9.85, 7.45], [5.29, 3.51, 14.27], [4.84, 7.39, 0.52], [10.57, 0.67, 4.95], [4.31, 1.34, 0.5], [6.41, 13.46, 12.64], [12.93, 7.14, 8.37], [5.22, 8.87, 7.86], [10.78, 11.58, 2.93], [11.49, 4.11, 7.57], [13.07, 0.57, 7.14], [2.76, 4.19, 6.62], [9.15, 4.16, 10.9], [6.3, 1.62, 7.71], [14.04, 8.09, 10.86], [9.29, 13.51, 3.48], [10.28, 8.18, 11.22], [13.4, 10.9, 8.0], [2.37, 11.94, 7.85], [5.91, 9.61, 3.76], [9.41, 10.83, 13.95], [1.66, 12.95, 5.68], [11.2, 12.37, 0.58], [12.77, 4.97, 9.5], [7.8, 3.4, 6.94], [8.02, 10.39, 6.0], [1.41, 2.92, 4.97]], "Ge": [[2.57, 5.27, 12.17], [7.29, 13.65, 0.55], [9.64, 14.19, 1.12], [12.3, 9.56, 11.85], [4.01, 7.36, 11.44], [9.12, 3.47, 1.6], [11.77, 6.45, 2.69], [13.54, 0.0, 14.36], [2.53, 10.58, 3.0], [7.34, 2.34, 2.94], [8.28, 7.04, 7.92], [2.26, 0.0, 3.08], [9.56, 3.06, 8.65], [13.0, 12.16, 3.93], [5.89, 0.45, 2.22], [13.64, 12.7, 6.28], [6.84, 14.03, 6.24], [1.05, 0.92, 6.44], [8.83, 2.41, 4.92], [5.49, 7.95, 5.6], [10.73, 6.5, 7.35], [11.06, 5.81, 11.09], [7.47, 5.69, 9.91], [3.98, 8.51, 2.6], [1.38, 2.71, 12.0], [4.53, 11.1, 7.09], [9.3, 13.9, 6.71], [0.58, 6.75, 12.69], [9.3, 8.08, 13.56], [5.1, 2.7, 11.91], [11.5, 7.5, 0.36], [14.31, 0.12, 9.25], [4.87, 13.93, 4.43], [6.73, 6.25, 1.69], [1.64, 9.01, 9.74], [8.82, 8.29, 4.92]], "Te": [[9.85, 0.47, 9.11], [2.78, 6.75, 9.12], [6.01, 12.76, 8.4], [5.75, 4.39, 3.32], [0.51, 2.41, 0.26], [12.94, 9.64, 0.0], [3.27, 6.94, 4.59], [8.27, 5.22, 14.18], [6.68, 7.65, 11.42], [13.92, 14.37, 2.77], [7.39, 1.45, 12.05], [1.0, 12.61, 13.52], [0.05, 6.42, 6.34], [1.31, 7.89, 0.5], [5.26, 4.25, 9.71], [12.56, 5.44, 13.33], [0.07, 9.95, 3.6], [7.43, 11.16, 1.26], [2.93, 12.56, 1.14], [10.88, 1.98, 0.41], [11.96, 12.1, 11.12], [3.26, 0.82, 11.67], [8.36, 11.89, 11.78], [13.39, 1.44, 11.31], [4.42, 2.19, 5.94], [14.26, 5.59, 2.81], [11.42, 7.99, 5.14], [8.52, 8.08, 2.35], [10.29, 11.46, 6.68], [3.42, 10.03, 11.31], [10.1, 4.49, 3.81], [3.2, 5.32, 0.53], [1.61, 3.37, 8.87]]}}, "density": {"method": "The volume that VASP's r²SCAN+rVV10 gave after the learned potential's quench.", "known_error": "It was about 4% under the measured density in 32 chalcogenide glasses and films.", "g_per_cm3": 5.23}, "thermal_conductivity": {"method": "Calculated by the harmonic theory of Allen and Feldman, in r²SCAN+rVV10 without spin, by our plane-wave PAW DFT code. That relaxed the cell's atoms again at its volume, to 0.003 eV/Å, and found its force constants by perturbation theory, at 300 eV and Γ. They were interpolated to 4×4×4 wavevectors. The long-ranged forces of the Born charges are left out in this cell, where the filled and empty levels at that k-point, which may be a defect's, lie within 0.5 eV, and the levels there are smeared by 0.05 eV. A mode's diffusivity sums its couplings to the others by the heat flux, and we gave that sum's delta function a Gaussian's standard deviation of 0.39 meV, which is four spacings of the lower half of the modes. The modes have Bose–Einstein statistics, and the structure is frozen at every temperature. Anharmonicity, the long free paths of sound waves, any electrons' heat and a film's interfaces are left out.", "known_error": "It usually reads low, and it failed its check on changes. For about 35 chalcogenide glasses and films at room temperature, it gave a median of about 0.75 of the measured value, and 0.6 to 1.15 for eight in ten. Most bulk selenides read about 0.7, as did Ge₂Sb₂Te₅, the best-measured film, while one laboratory's films and two Te-rich glasses mostly read high. It followed the changes among bulk Ge–Ga–Se glasses, but among like tellurides it did worse than assuming none. Other temperatures are unchecked, and many such glasses soften or crystallise below 600 K.", "at_300_k_w_per_m_k": 0.157, "along_x_y_and_z_at_300_k_w_per_m_k": [0.16, 0.17, 0.139], "by_temperature_w_per_m_k": {"100 K": 0.142, "150 K": 0.15, "200 K": 0.154, "250 K": 0.156, "300 K": 0.157, "400 K": 0.158, "500 K": 0.158, "600 K": 0.158}}, "run_times": ["r²SCAN+rVV10 relaxation, perturbation theory and Allen–Feldman sums in our DFT code (103 atoms): 976 s on 16 vCPUs (AMD EPYC)."]}